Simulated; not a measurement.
{"formula": "CoBr2", "space_group": "P-3m1", "property": "the electronic and static permittivities, Born charges and optical vibrations at Γ", "method": {"name": "the dielectric response, starting from the crystal as relaxed in RPBE", "program": "our DFT code", "run_in": "RPBE", "as_run": ["Our DFT code calculated the response to a field and the vibrations at Γ by perturbation theory in RPBE, for the relaxed crystal, in its magnetic order and averaged over that order's domains."], "by_quantity": ["birefringence: RPBE, of the electrons alone, at long wavelengths; in size", "refractive index: RPBE, of the electrons alone, at long wavelengths"], "in_general": "Perturbation theory gives the electronic permittivity and, except in most magnets, the Born charges. Where it can't take the ground state's functional, another stands in. Harmonic vibrations give the ions' part. Against measurements, r²SCAN's electronic permittivity was typically 5% off (HSE06's 2%), at worst 31% high or 66% low, and the top frequency 3%. Across 120 crystals, r²SCAN's static permittivity was typically 4% off below 20, and 21% above. Our DFT code gives the electrons' response and force constants. A repeat uses VASP. Our own scripts take slopes where runs give only forces or Berry phases, impose symmetry and sum rules, find the modes, and apply Gonze and Lee's formulas.", "caveats": ["In our tests r²SCAN's ε∞ was 7% above measurement in GaAs, but 29% in Cu₂O, whose band edge has d states."]}, "notes": ["Our DFT code calculated the response to a field and the vibrations at Γ by perturbation theory in RPBE, for the relaxed crystal, in its magnetic order and averaged over that order's domains."], "caution": "Some of these results are doubtful; see the notes after them.", "values": {"electronic_permittivity": 4.44, "static_permittivity": 6.8, "refractive_index": 2.107, "birefringence": 0.778, "lowest_optical_vibration_at_Γ_in_cm⁻¹": 85, "highest_vibration_at_Γ_without_the_longitudinal_shift_in_cm⁻¹": 174, "highest_vibration_at_Γ_with_the_longitudinal_shift_in_cm⁻¹": 186}, "structure": {"cell": {"a": 3.834, "c": 7.741}, "sites": [["Co", "1a", 0, 0, 0], ["Br", "2d", "1/3", "2/3", 0.1839]], "relaxed_in": "RPBE", "starting_structure": "a calculated one from the Materials Project"}, "notes_on_the_results": {"notes": ["Electronic permittivity ε∞, with the ions held: 5.45 in the plane of a and b and 2.42 along c, with a mean of 4.44. Well below the gap and above the vibrations, the mean gives a refractive index of 2.107, and the birefringence is 0.778, with the lower index for a field along c. In RPBE, whose gaps are usually too narrow, the least direct gap is only 0.65 eV, so the index and the figures that follow from it may be too large. In our tests r²SCAN's ε∞ was 7% above measurement in GaAs, but 29% in Cu₂O, whose band edge has d states.", "Born charges in e, as means over directions: Co +1.92 (principal values +0.76, +2.51 and +2.51), Br −0.96 (principal values −1.25, −1.25 and −0.38).", "Static permittivity, with the ions free and the cell held: 8.87 in the plane of a and b and 2.64 along c, with a mean of 6.79. Of the 2.35 that the ions add to the mean, 2.28 comes from the vibration at 146 cm⁻¹ (kinetic energy 73% Co and 27% Br). The polar vibrations' mean frequency, weighted by what each adds and taken over inverse squares, is 147 cm⁻¹.", "Optical vibrations at Γ, without the longitudinal shift, in cm⁻¹: 85 (×2), 139, 146* (×2), 174*. Those marked * are infrared-active. The lowest one's kinetic energy is 100% Br, and the highest one's 73% Co and 27% Br. With the field that a long polar wave brings, the highest frequency in any direction is 186 cm⁻¹."], "on_the_method": {"caveats": ["In RPBE, whose gaps are usually too narrow, the least direct gap is only 0.65 eV, so the index and the figures that follow from it may be too large.", "Its layers, chains or molecules are all but unbound in this functional, so its volume probably depends on where the relaxation stopped."]}}, "run_times": {"this_calculation": ["Our DFT code, RPBE DFPT Γ-point phonons, permittivity and Born charges with their ground state (12 atoms, 90 k-points, 360-point k-mesh for the field's response in a reduced basis, spin-polarised): 20 min on 16 vCPUs (Intel Xeon)."]}}